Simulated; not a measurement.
{"formula": "NbMnGe", "space_group": "P-62m", "property": "magnetocrystalline anisotropy and orbital moments", "method": {"name": "r²SCAN with spin–orbit coupling, in the projected form, by second variation, summed by tetrahedra, without the spins' canting", "program": "dft", "known_error": "On 20 ferromagnetic metals in our tests, given their measured structures and orders, it had the measured easy direction for 16 and the anisotropy constant within a factor of two for 10, but another order can reverse its sign. r²SCAN has no unique form for spins that can tilt. On 60 random magnets with small cells, in the DFT code but with smearing, older PAW data and coarser k-meshes, the spin–orbit part in its multicollinear form, which we trust less, differed from the projected form's by a median of 21%, and had the other sign for 6."}, "notes": ["The anisotropy is for 0 K, and includes the dipolar energy. We haven't tested the orbital moments against measurements.", "An element's sites are numbered as they come in the structure.", "The remaining notes are on the crystal's structure and ground state.", "A non-collinear magnetic order, of which none was calculated, may be lower.", "r²SCAN can give a metal moments that are too large, or that the real one lacks, and can choose the wrong order.", "r²SCAN's large moments on Mn made several metals' volumes over 5% too large in our tests."], "caution": "The crystal's structure or ground state is in some doubt; see the notes after the results.", "structure": {"cell": {"a": 6.649, "c": 3.618}, "sites": [["Nb", "3f", 0.4114, 0, 0], ["Mn", "3g", 0.7486, 0, 0.5], ["Ge", "1a", 0, 0, 0], ["Ge", "2d", "1/3", "2/3", 0.5]], "relaxed_in": "r²SCAN", "starting_structure": "a measured one from the Crystallography Open Database"}, "values": {"anisotropy_constant_MJ_per_m3": -0.53, "anisotropy_energy_meV_per_magnetic_atom": -0.15, "easy_plane_at_right_angles_to": "c", "direction_is_clear_of_the_k_point_error": true, "orbital_moments_μB": {"spins along c": {"Nb": -0.004, "Mn": 0.024}, "spins along [210]": {"Nb": -0.006, "Mn": 0.022}}}, "ground_state": {"method": "r²SCAN", "program": "dft", "energy_above_hull_meV_per_atom": 0, "magnetic_order": "antiferromagnetic"}, "notes_on_the_results": {"notes": ["In the calculated order, spins are parallel out to 3.62 Å, and opposed in 2/3 of the Mn–Mn pairs at 4.39 Å and in none at 4.63 Å. The real crystal's pattern can be another.", "Spin–orbit coupling is added to the collinear state by second variation. In r²SCAN the spin moments within atomic spheres are Nb ±0.29 and ±0.06; Mn ±3.28; Ge1 ±0.09 μB.", "The spins lie in the plane at right angles to c. Along c they cost 0.153 meV per magnetic atom more, so K = −0.53 MJ/m³, to within about 0.13 from the k-points and how they are summed. The order has less symmetry than the crystal, and this is for the domain whose spins are reversed by the shortest step along [110] and kept by that along b.", "In meV per magnetic atom, the energy along [210] less that along c is made of −0.129 from spin–orbit coupling in second variation with smearing, −0.076 from removing the smearing and +0.052 from the dipolar fields between the atoms (without a sample's shape). Half the change in each element's spin–orbit energy is Nb −0.114, Mn −0.018, Ge +0.000. That splits what two elements cause together equally between them, and would add up to the first part if second order were exact. The shares leave out what removing the smearing adds, so they are at best a rough guide to which element causes the anisotropy.", "Orbital moments are means over a site's atoms, projected on orthogonalised (Löwdin) atomic orbitals, in second variation, and positive where parallel to the atom's spin.", "The dipolar part is summed over the spin density of the run without spin–orbit coupling. It leaves out each atom's field on itself, taking an atom to be all the points that lie nearest to it. With touching spheres as the atoms, it would be +0.053 meV per magnetic atom, in place of +0.052.", "In its projected form, r²SCAN sees the spin density only along the direction that is being tested, so a tilt of the spins away from that direction has no exchange field. Symmetry lets the spins cant when they lie along some of these directions. The projected form leaves out the energy of that canting, which can exceed the whole anisotropy, and reverse its sign.", "The finest k-mesh has 4,374 points. The directions' energies are summed on it by tetrahedra, which have no smearing but converge more slowly with the k-mesh. The density, the spin and orbital moments and the elements' shares have a Gaussian smearing of 0.1 eV. The PAW data and the cutoff, of 528 eV, are the defaults of the DFT code.", "The remaining notes are on the crystal's structure and ground state.", "In its magnetic order, a distortion shifts atoms by up to 0.02 Å, which is averaged out in the structure that is given."]}, "run_times": {"this_property": ["r²SCAN single point (18 atoms, 162 k-points, spin-polarised): 59 s on 8 vCPUs (Intel Xeon).", "NumPy and SciPy, dipolar sum over the spin density: 9 s on 8 vCPUs (Intel Xeon).", "r²SCAN single point with force-theorem magnetic anisotropy, continued from the converged state, 2 runs (18 atoms, 162 k-points, spin-polarised): 12 min (1,296-point k-mesh for the non-self-consistent bands) and 26 min (4,374-point k-mesh for the non-self-consistent bands) on 8 vCPUs (Intel Xeon).", "Together these used 5.2 vCPU-hours."]}}